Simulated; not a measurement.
{"formula": "SrLa5F17", "space_group": "Cm", "property": "phonon spectrum", "method": {"name": "harmonic phonons by finite displacements in r²SCAN", "program": "Our DFT code for the forces and phonopy 4.13 for the interpolation, with our own scripts for the force constants and sums", "known_error": "In our tests of r²SCAN, 11 of 136 crystals with a measured structure had an imaginary mode, and in 7 crystals whose lowest mode was at 20i to 73i cm⁻¹, VASP's lay within 9 cm⁻¹ of it."}, "notes": ["The force constants are from frozen waves at 6 distinct wavevectors, on a superlattice that is at least 14 Å across.", "The LO–TO splitting is from Born charges and ε∞ found by perturbation theory in our DFT code with r²SCAN.", "The optical frequencies at Γ are without the shift of the longitudinal modes.", "The zone's boundary is listed only where a wave doubles the cell.", "The dispersion's lines are in the reciprocal axes of the conventional cell, and run from Γ up to the wave that doubles the primitive cell. A point with * is interpolated, which is least sure for the lowest branches, and can make a real mode imaginary. At ζ = 0 the longitudinal modes have their shift for that direction.", "A negative frequency is an imaginary one.", "Wavevectors q are in the reciprocal axes of the conventional cell. After ≡ comes the shortest equivalent one.", "The remaining notes are on the crystal's structure and ground state.", "The gap of a halide in r²SCAN is typically 25 to 35% too narrow, by our tests."], "caution": "Some of these results are doubtful; see the notes after them.", "structure": {"cell": {"a": 7.11, "b": 12.585, "c": 7.345, "beta": 90.36}, "sites": [["Sr", "2a", -0.0013, 0, -0.0011], ["La", "2a", 0.3422, 0, 0.4693], ["La", "4b", 0.006, 0.3367, 0.9632], ["La", "4b", 0.3191, 0.3262, 0.4651], ["F", "2a", 0.0234, 0, 0.3502], ["F", "2a", 0.2686, 0, 0.783], ["F", "2a", 0.3804, 0, 0.1366], ["F", "2a", 0.6597, 0, 0.8869], ["F", "2a", 0.6791, 0, 0.4496], ["F", "4b", 0.0099, 0.3497, 0.6342], ["F", "4b", 0.1547, 0.163, 0.5162], ["F", "4b", 0.1725, 0.1732, 0.0171], ["F", "4b", 0.2997, 0.3619, 0.147], ["F", "4b", 0.3541, 0.3225, 0.7928], ["F", "4b", 0.4763, 0.1832, 0.3004]], "relaxed_in": "r²SCAN", "starting_structure": "a calculated one from the Alexandria database"}, "values": {"has_imaginary_modes": true, "most_imaginary_frequency_cm-1": -27, "most_imaginary_at": "q = (0, 0, 1/2)", "highest_frequency_cm-1": 458, "optical_frequencies_at_gamma_cm-1": [22, 48, 70, 74, 79, 84, 92, 96, 105, 106, 107, 119, 124, 136, 145, 148, 153, 154, 160, 164, 165, 168, 170, 179, 179, 182, 184, 189, 192, 195, 203, 207, 214, 217, 230, 232, 237, 241, 243, 256, 264, 270, 273, 279, 291, 296, 297, 300, 304, 313, 318, 318, 325, 337, 338, 347, 351, 356, 365, 370, 371, 393, 437, 440, 440, 441], "highest_longitudinal_frequency_at_gamma_cm-1": 458, "frequencies_at_zone_boundary_cm-1": {"q = (0, 0, 1/2)": [-27, 41, 46, 51, 55, 62, 80, 84, 87, 91, 99, 104, 106, 114, 119, 131, 132, 137, 139, 153, 161, 165, 165, 171, 172, 176, 177, 180, 184, 188, 191, 195, 199, 205, 209, 217, 222, 228, 231, 237, 251, 253, 267, 272, 276, 286, 288, 293, 295, 298, 302, 314, 320, 324, 325, 333, 338, 341, 353, 357, 365, 366, 386, 387, 422, 432, 436, 447, 451], "q = (1/2, 1/2, 1/2)": [30, 57, 64, 70, 79, 80, 88, 90, 96, 97, 103, 104, 113, 118, 121, 125, 129, 133, 134, 147, 148, 150, 156, 161, 166, 169, 172, 176, 178, 184, 192, 196, 202, 204, 215, 218, 233, 235, 244, 248, 254, 260, 262, 265, 275, 279, 285, 295, 302, 307, 309, 313, 315, 320, 327, 330, 339, 342, 352, 354, 364, 373, 380, 398, 420, 432, 433, 444, 451], "q = (1/2, 1/2, 0)": [34, 45, 53, 60, 66, 70, 81, 84, 91, 93, 104, 108, 109, 111, 121, 123, 131, 135, 143, 147, 149, 154, 161, 163, 165, 174, 178, 181, 183, 188, 191, 195, 198, 200, 211, 216, 222, 225, 242, 248, 254, 259, 264, 268, 276, 281, 284, 292, 296, 298, 305, 310, 314, 319, 322, 329, 330, 338, 348, 357, 364, 380, 381, 396, 426, 430, 437, 449, 451], "q = (1, 0, 1/2) ≡ (0, 1, 1/2)": [43, 44, 50, 56, 79, 84, 89, 94, 94, 96, 107, 109, 112, 117, 124, 127, 128, 132, 135, 141, 143, 146, 149, 158, 162, 164, 170, 182, 185, 189, 198, 199, 207, 213, 214, 220, 227, 234, 246, 247, 251, 255, 267, 269, 273, 282, 284, 288, 304, 304, 306, 308, 321, 321, 328, 332, 336, 347, 348, 358, 362, 370, 376, 393, 424, 431, 436, 446, 451], "q = (1, 0, 0) ≡ (0, 1, 0)": [46, 49, 50, 57, 58, 70, 75, 80, 92, 98, 98, 109, 111, 119, 120, 123, 129, 133, 139, 140, 143, 147, 158, 161, 165, 170, 179, 179, 187, 194, 195, 200, 207, 209, 213, 216, 223, 233, 241, 247, 248, 254, 260, 267, 272, 280, 282, 288, 299, 302, 303, 315, 317, 318, 324, 325, 330, 343, 350, 354, 360, 372, 383, 395, 426, 429, 441, 447, 452]}, "dispersion_cm-1": {"(ζ, 0, 0)": {"ζ = 0": [0, 0, 0, 22, 48, 70, 74, 79, 84, 92, 97, 106, 107, 112, 123, 124, 136, 145, 148, 154, 160, 161, 164, 165, 170, 171, 179, 179, 182, 188, 192, 194, 203, 207, 207, 214, 218, 230, 237, 238, 243, 256, 264, 270, 271, 278, 291, 296, 297, 297, 301, 308, 313, 318, 321, 337, 338, 345, 351, 356, 365, 365, 370, 393, 437, 439, 440, 441, 448], "ζ = 1/2*": [42, 43, 50, 52, 58, 69, 76, 86, 86, 98, 105, 106, 112, 118, 121, 123, 133, 133, 143, 145, 154, 154, 161, 168, 171, 171, 174, 176, 182, 186, 190, 194, 199, 201, 216, 217, 218, 223, 245, 250, 256, 259, 262, 266, 272, 282, 287, 288, 296, 304, 308, 308, 310, 314, 322, 325, 335, 340, 349, 361, 364, 379, 383, 397, 426, 428, 434, 450, 450], "ζ = 1": [46, 49, 50, 57, 58, 70, 75, 80, 92, 98, 98, 109, 111, 119, 120, 123, 129, 133, 139, 140, 143, 147, 158, 161, 165, 170, 179, 179, 187, 194, 195, 200, 207, 209, 213, 216, 223, 233, 241, 247, 248, 254, 260, 267, 272, 280, 282, 288, 299, 302, 303, 315, 317, 318, 324, 325, 330, 343, 350, 354, 360, 372, 383, 395, 426, 429, 441, 447, 452]}, "(0, ζ, 0)": {"ζ = 0": [0, 0, 0, 23, 49, 70, 74, 79, 84, 96, 100, 105, 106, 107, 119, 124, 136, 145, 148, 153, 160, 163, 164, 168, 170, 177, 179, 180, 184, 189, 190, 195, 201, 203, 212, 215, 217, 232, 237, 241, 241, 256, 261, 270, 273, 279, 289, 292, 296, 300, 304, 308, 313, 318, 319, 325, 337, 347, 348, 356, 360, 369, 371, 393, 436, 440, 440, 440, 449], "ζ = 1/6*": [-5, 11, 22, 26, 49, 71, 76, 80, 83, 94, 99, 105, 106, 111, 119, 123, 136, 144, 147, 152, 159, 162, 162, 167, 170, 177, 179, 180, 185, 188, 193, 195, 202, 203, 212, 216, 216, 233, 235, 240, 244, 255, 261, 271, 272, 279, 290, 293, 296, 300, 302, 309, 313, 318, 320, 325, 337, 345, 348, 356, 360, 370, 372, 393, 435, 438, 441, 442, 448], "ζ = 1/2*": [15, 32, 39, 49, 59, 71, 79, 81, 87, 94, 100, 108, 109, 112, 120, 125, 132, 136, 140, 145, 152, 153, 159, 162, 170, 174, 178, 180, 185, 194, 196, 197, 204, 207, 213, 214, 224, 230, 237, 240, 249, 256, 260, 268, 274, 277, 290, 292, 296, 300, 303, 311, 312, 318, 323, 327, 333, 344, 347, 354, 362, 371, 377, 394, 429, 435, 443, 445, 449], "ζ = 1": [46, 49, 50, 57, 58, 70, 75, 80, 92, 98, 98, 109, 111, 119, 120, 123, 129, 133, 139, 140, 143, 147, 158, 161, 165, 170, 179, 179, 187, 194, 195, 200, 207, 209, 213, 216, 223, 233, 241, 247, 248, 254, 260, 267, 272, 280, 282, 288, 299, 302, 303, 315, 317, 318, 324, 325, 330, 343, 350, 354, 360, 372, 383, 395, 426, 429, 441, 447, 452]}, "(0, 0, ζ)": {"ζ = 0": [0, 0, 0, 22, 48, 70, 74, 80, 84, 92, 96, 105, 106, 107, 119, 124, 137, 145, 152, 154, 160, 162, 164, 165, 170, 174, 179, 182, 184, 186, 192, 193, 203, 203, 207, 214, 217, 230, 232, 241, 243, 251, 263, 264, 271, 279, 291, 295, 296, 297, 303, 313, 315, 318, 324, 336, 338, 345, 351, 355, 365, 370, 371, 393, 434, 437, 440, 441, 456], "ζ = 1/4*": [-18, 24, 30, 55, 60, 66, 70, 80, 87, 94, 94, 101, 106, 111, 117, 129, 136, 138, 147, 153, 159, 164, 166, 169, 171, 175, 180, 182, 183, 185, 191, 195, 200, 205, 209, 214, 218, 231, 232, 241, 248, 251, 265, 268, 274, 281, 290, 293, 294, 300, 303, 313, 318, 319, 325, 335, 335, 345, 352, 353, 365, 372, 377, 388, 431, 433, 438, 442, 454], "ζ = 1/2": [-27, 41, 46, 51, 55, 62, 80, 84, 87, 91, 99, 104, 106, 114, 119, 131, 132, 137, 139, 153, 161, 165, 165, 171, 172, 176, 177, 180, 184, 188, 191, 195, 199, 205, 209, 217, 222, 228, 231, 237, 251, 253, 267, 272, 276, 286, 288, 293, 295, 298, 302, 314, 320, 324, 325, 333, 338, 341, 353, 357, 365, 366, 386, 387, 422, 432, 436, 447, 451]}}, "density_of_states": {"bin_width_cm-1": 25, "percent_of_modes": [1, 2, 5, 7, 7, 7, 9, 9, 6, 5, 6, 7, 8, 6, 4, 3, 1, 5, 1], "percent_imaginary": 0.1}, "mean_frequency_cm-1": null, "zero_point_energy_meV_per_atom": null, "vibrational_entropy_J_per_K_mol_atoms": null, "isochoric_heat_capacity_J_per_K_mol_atoms": null}, "ground_state": {"method": "r²SCAN", "program": "our DFT code", "energy_above_hull_meV_per_atom": 28, "magnetic_order": "none"}, "notes_on_the_results": {"notes": ["There are imaginary modes at 1 of the 6 wavevectors that were calculated. The lowest calculated mode is 27i cm⁻¹ at q = (0, 0, 1/2). It has 68% of its kinetic energy on F and 32% on La. F moves furthest. So the crystal would distort at 0 K, unless zero-point motion prevents it. Heat can make such a structure stable, which harmonic phonons can't show.", "The sums over the modes don't count as values, since they need every mode to be real. With every imaginary mode, which is 0.1% of all, taken as a real one of the same size, the sums over the zone give a mean frequency of 225 cm⁻¹, a zero-point energy of 41.8 meV per atom, and at 298 K an entropy of 28.3 and a heat capacity of 22.2 J/(K·mol of atoms). The lowest gap in the spectrum runs from 402 to 419 cm⁻¹."]}, "run_times": {"this_property": ["Our DFT code, r²SCAN single point (23 atoms, 48 k-points): 80 s on 4 vCPUs (Intel Xeon).", "Our DFT code, r²SCAN single point, 328 runs: from 7 s (23 atoms, 48 k-points) to 83 s (46 atoms, 24 k-points) on 16 vCPUs, summing to 2.5 h.", "Our DFT code, r²SCAN DFPT permittivity and Born charges with their ground state (23 atoms, 36 k-points, further k-points of its own for the field's response): 15 s on 16 vCPUs (AMD EPYC).", "phonopy, phonon spectrum and thermal properties from given force constants (23 atoms): 12 s on 4 vCPUs (AMD EPYC).", "phonopy, phonon density of states from given force constants (23 atoms): 5 s on 4 vCPUs (AMD EPYC).", "phonopy, phonon dispersion from given force constants (23 atoms): 1 s on 4 vCPUs (AMD EPYC).", "Together these used 40 vCPU-hours."]}}